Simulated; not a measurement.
{"formula": "CaAs2O6", "space_group": "P-31m", "property": "point defect", "of": {"defect": "Si on As's site"}, "method": {"name": "HSE06 supercell at one k-point, with the atoms held where r²SCAN left them after a search in PBEsol, and corrected for its size", "program": "VASP 6.6.1, with our DFT code for the band gap and the permittivities, and pydefect 0.10.1 for the correction", "known_error": "Only two deep acceptors' levels were checked, which were 0.06 and 0.13 eV deeper than measured; it binds localised holes less deeply than our study in r²SCAN, by up to 2 eV in the widest gaps."}, "notes": ["Charges from +3 to −1 were calculated, in a supercell of 72 atoms whose images lie 9.7 Å apart. There, at one mean-value k-point, away from Γ, VASP relaxed 13 defect structures with PBEsol, and then, with r²SCAN, the best at each charge that the defect held. A relaxation stops, often at its first step in the second functional, once it is predicted to gain under 4 meV more in the first or 8 meV in the second, and that gain is counted. One that runs out of steps may have up to 50 meV left. The size correction (after Kumagai and Oba) uses a static permittivity of 7.0 to 11.1 by axis.", "Only the nearest neighbours are listed, so longer bonds may be left out.", "The remaining notes are on the crystal's structure and ground state.", "The gap in r²SCAN is typically 20 to 30% too narrow, by our tests."], "caution": "Some of these results are doubtful; see the notes after them.", "values": {"host_band_gap_eV": 5.71, "stable_charges": [0, -1], "further_charges_may_be_stable": true, "transition_levels": [{"charges": "0/-1", "above_valence_band_eV": 1.28, "below_conduction_band_eV": 4.43}]}, "structure": {"cell": {"a": 4.841, "c": 5.098}, "sites": [["Ca", "1a", 0, 0, 0], ["As", "2d", "1/3", "2/3", 0.5], ["O", "6k", 0.3769, 0, 0.2981]], "relaxed_in": "r²SCAN", "starting_structure": "a calculated one from the Materials Project"}, "ground_state": {"method": "r²SCAN", "program": "our DFT code", "energy_above_hull_meV_per_atom": 0, "magnetic_order": "none"}, "notes_on_the_results": {"notes": ["VASP then ran HSE06 on two of the defect's structures and on the perfect cell, with the atoms held. Those are the states that were stable in r²SCAN or might become so, and the hybrid hasn't tested any other charge. The valence-band top is the perfect cell's highest level, moved by r²SCAN's step from its k-point to the true top, and the gap of 5.7 eV is HSE06's by our DFT code.", "As the Fermi level rises through the gap, the defect's charge goes from 0 to −1. (0/−1) lies 1.28 eV above the valence-band top and 4.43 eV below the conduction-band bottom. No positive state was found to be stable in the gap (but no starting structure put a second hole into the first one's distortion).", "Counting from the valence-band top, the study from r²SCAN's energies, in the same gap, has (0/−1) at 1.92 eV. That study's energy at a charge of 0 isn't plain r²SCAN's, whose self-interaction tends to spread a carrier. The trapped hole's energy is taken from its orbital, as calculated in the same structure without that carrier.", "At a charge of −1, it has 6 O at 1.79 Å, where As had 6 O at 1.84 Å. At a charge of 0, with one unpaired electron and 68% of the atoms' spin on one O, it has 6 O at 1.74 to 1.85 Å, where As had 6 O at 1.84 Å.", "With self-interaction taken out, the study in r²SCAN traps a hole 1.92 eV from the valence-band top, at a charge of 0. Methods can differ by half an eV or more on such a carrier, even on one structure.", "At a charge of +1, r²SCAN's own state would be stable. It is left out, since this method can't put a further hole's energy on the same footing as the trapped first one's, so the defect may well turn positive.", "HSE06 often makes so wide a gap too narrow, by a few tenths of an eV or, in the widest, by over 2 eV, so levels may lie further from one edge or both than is given, and one just inside the true gap may be missed."]}, "run_times": {"this_property": ["Our DFT code, r²SCAN single point (9 atoms, 5×5×5 k-mesh): 6 s on 4 vCPUs (AMD EPYC).", "Our DFT code, HSE06 single point with band energies (9 atoms, 4×4×4 k-mesh, bands at 4 k-points): 21 s on 16 vCPUs (AMD EPYC).", "Our DFT code, r²SCAN single point with band energies (9 atoms, 6×6×6 k-mesh, bands at 4 k-points): 7 s on 4 vCPUs (AMD EPYC).", "Our DFT code, r²SCAN DFPT Γ-point phonons, permittivity and Born charges with their ground state (9 atoms, 5×5×5 k-mesh, further k-points of its own for the field's response): 11 s on 16 vCPUs (AMD EPYC).", "pydefect, finite-size charge corrections, 23 runs: 2 to 4 s each on 4 vCPUs, summing to 56 s.", "Its runs, timed or not, include those on the perfect crystal, and the semilocal search for the defect's structures."]}}